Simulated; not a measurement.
{"formula": "RbNaMo3O10", "space_group": "Pnma", "property": "effective masses", "method": {"name": "r²SCAN without spin–orbit coupling or phonons, as the bare bands' conductivity masses, averaged over each edge's carriers at 300 K", "program": "The DFT code and BoltzTraP2 26.3.1", "known_error": "We have no test on bands as narrow as its holes', whose masses depend strongly on the functional, and whose real carriers often hop as small polarons, while in our tests the electrons' masses of 12 semiconductors were 8% off HSE06's."}, "notes": ["A carrier's mass is the harmonic mean over directions.", "The distance to the next band is the least at one k-point, among the states within 0.1 eV of the edge.", "Values are capped at 50 mₑ. A heavier mass is only rough, and the interpolation's noise can make it far too light.", "Coordinates of k are in the reciprocal axes of the conventional cell.", "The remaining notes are on the crystal's structure and ground state.", "In a wide-gap oxide of Ti, V, Nb, Ta, Mo or W, the gap in r²SCAN is typically 0 to 15% below the measured edge of absorption, by our tests."], "structure": {"cell": {"a": 7.571, "b": 7.573, "c": 15.633}, "sites": [["Rb", "4c", 0.1447, 0.25, 0.1501], ["Na", "4c", 0.0638, 0.25, 0.773], ["Mo", "4c", 0.2449, 0.25, 0.5549], ["Mo", "8d", 0.1129, 0.5012, 0.3983], ["O", "4c", 0.1154, 0.25, 0.4263], ["O", "4c", 0.2836, 0.25, 0.6649], ["O", "4c", 0.4468, 0.25, 0.5078], ["O", "4c", 0.4402, 0.25, 0.9129], ["O", "8d", -0.0013, 0.033, 0.3043], ["O", "8d", 0.1607, 0.0145, 0.5346], ["O", "8d", 0.1729, 0.0292, 0.8669]], "relaxed_in": "r²SCAN", "starting_structure": "a calculated one from the Materials Project"}, "values": {"electron_mass_mₑ": 2.3, "electron_masses_by_direction_mₑ": {"along b": 0.78, "along a": "over 50", "along c": "over 50"}, "electron_density_of_states_mass_mₑ": 12, "effective_density_of_conduction_states_at_300_K_per_cm3": 1e+21, "conduction_bottom_at": "zone-boundary point k = (0.5, 0.5, 0)", "distance_to_the_next_conduction_band_eV": 0.0, "hole_mass_mₑ": 7.8, "hole_masses_by_direction_mₑ": {"along b": 3.1, "along c": 24, "along a": 43}, "hole_density_of_states_mass_mₑ": 7.8, "effective_density_of_valence_states_at_300_K_per_cm3": 5.5e+20, "valence_top_at": "Γ", "distance_to_the_next_valence_band_eV": 0.0}, "ground_state": {"method": "r²SCAN", "program": "dft", "energy_above_hull_meV_per_atom": 4, "magnetic_order": "none"}, "notes_on_the_results": {"notes": ["Electrons, whose edge lies at the zone-boundary point k = (0.5, 0.5, 0): 0.78 mₑ along b, 110 along a and 380 along c, with a harmonic mean of 2.31. Their density-of-states mass, with all bands and valleys, is 11.8 mₑ. Four bands meet at the edge, to within 5 meV."]}, "run_times": {"this_property": ["r²SCAN single point with band energies, 6 runs (60 atoms, 18 k-points): from 11 s (bands at 1 k-point) to 2.6 min (bands at 320 k-points) on 16 vCPUs (AMD EPYC), summing to 8.8 min.", "BoltzTraP2, band interpolation and Boltzmann transport (60 atoms, 24 bands, 317 irreducible k-points): 7 s on 4 vCPUs (AMD EPYC).", "Together these used 2.4 vCPU-hours."]}}